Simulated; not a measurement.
{"formula": "BaZr2Bi2", "space_group": "I4/mmm", "property": "Bader charges", "method": {"name": "r²SCAN+rVV10, with Bader's analysis of the density", "program": "our DFT code", "known_error": "In our tests on over 100 crystals, our DFT code's and VASP's mean charges of an element differed by 0.01 e in the median, and by about 0.3 e at most, in perchlorates, where our DFT code's match a calculation with all the electrons."}, "notes": ["A Bader charge is not an oxidation state: in a salt it's usually smaller, and in an alloy it also counts how the atoms share the space.", "Our own script averages the atoms' charges, and gives any maximum of the density on a bond between two like atoms of a non-metal or metalloid to those atoms.", "Electrons between the atoms, as in an electride, count as an atom's unless the density has a maximum there.", "The values leave out spin–orbit coupling."], "caution": "The crystal's structure or ground state is in some doubt; see the notes after the results.", "values": {"mean_charges_e": {"Ba": 1.28, "Zr": 0.89, "Bi": -1.53}, "mean_basin_volumes_Å3": {"Ba": 29.2, "Zr": 21.6, "Bi": 41.9}}, "structure": {"cell": {"a": 4.52, "c": 15.284}, "sites": [["Ba", "2a", 0, 0, 0], ["Zr", "4d", 0, 0.5, 0.25], ["Bi", "4e", 0, 0, 0.3811]], "relaxed_in": "r²SCAN+rVV10", "starting_structure": "a calculated one from the Alexandria database"}, "ground_state": {"method": "r²SCAN+rVV10", "program": "our DFT code", "energy_above_hull_meV_per_atom": 105, "magnetic_order": "antiferromagnetic"}, "notes_on_the_results": {"notes": ["The remaining notes are on the crystal's structure and ground state.", "DFT often gives a metal weak moments that the real one lacks, so this one's may not be real.", "In its magnetic order, a distortion strains the crystal by up to 0.7% and shifts atoms by up to 0.05 Å, which is averaged out in the structure that is given."]}, "run_times": {"this_property": ["Our DFT code, r²SCAN+rVV10 single point with Bader charges (10 atoms, 288 k-points, spin-polarised): 2.1 min on 16 vCPUs (AMD EPYC)."]}}